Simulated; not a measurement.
{"formula": "RbBr", "space_group": "Fm-3m", "property": "sound speeds, the Debye temperature, and rough estimates of the thermal conductivity", "method": {"name": "Christoffel's equation for sound, starting from the crystal as relaxed in MS2", "program": "VASP 6.6.1", "run_in": "MS2", "by_quantity": ["Debye temperature, longitudinal speed of sound, transverse speed of sound: MS2, from the elastic constants"], "in_general": "The elastic constants, from strained cells in the ground state's own method, give the speeds and the Debye temperature. Cahill's model gives the conductivity of a glass, and Slack's formula a rough one for the crystal, with no scattering calculated and the anharmonicity guessed from Poisson's ratio. In our test on 51 measured crystals, with r²SCAN's elastic constants, Slack's was typically off by a factor of 2.6, either way. The ground state's own program gives the stresses. Our own scripts fit the elastic constants to them, and apply the published formulas."}, "values": {"longitudinal_sound_speed_of_a_polycrystal_in_km/s": 2.64, "shear_sound_speed_of_a_polycrystal_in_km/s": 1.45, "Debye_mean_of_the_sound_speeds_in_km/s": 1.55, "highest_sound_speed_in_any_direction_in_km/s": 3.15, "lowest_sound_speed_in_any_direction_in_km/s": 1.11, "acoustic_impedance_of_a_polycrystal_in_MRayl": 8.8, "Debye_temperature_from_the_elastic_constants_in_K": 134, "least_lattice_thermal_conductivity_at_300_K_by_Cahill's_model_in_W/(m_K)": 0.25, "lattice_thermal_conductivity_at_300_K_by_Slack's_formula_in_W/(m_K)": 1.6}, "structure": {"cell": {"a": 6.901}, "sites": [["Rb", "4a", 0, 0, 0], ["Br", "4b", 0.5, 0.5, 0.5]], "relaxed_in": "MS2", "starting_structure": "a measured one from the Crystallography Open Database"}, "notes_on_the_results": {"notes": ["Sound, from the elastic constants by VASP's MS2: in a polycrystal 2.64 km/s lengthwise and 1.45 in shear, from a bulk modulus of 13.9 GPa, a shear modulus of 7.0 GPa and a density of 3.34 g/cm³. Its acoustic impedance is 8.8 MRayl.", "The three waves' speeds in km/s are 3.15, 1.11 and 1.11 along a. Over all directions they range from 1.11 to 3.15.", "Debye temperature: 134 K, from a mean speed of 1.55 km/s, which is over the single crystal's directions and weights the slowest waves most.", "Cahill's model gives 0.25 W/(m K) at 300 K for the conductivity that its lattice would have as a glass, which is roughly the least that it could have.", "Slack's formula gives 1.6 W/(m K) at 300 K, for 2 atoms in the primitive cell and a Grüneisen parameter of 1.67, which is only guessed from Poisson's ratio, 0.28. No scattering of phonons was calculated."]}, "run_times": {"this_calculation": ["The learned potential PET-OMat, finite-difference Hessian to precondition DFT's relaxation, 2 runs (2 atoms): 1 s each on 4 vCPUs (AMD EPYC).", "VASP, MS2 relaxation in a fixed cell for the elastic constants, 2 runs (2 atoms, 6×6×6 k-mesh, 1 step): 31 to 36 s each on 4 vCPUs (Intel Xeon).", "Together these used 4.6 vCPU-minutes."]}}